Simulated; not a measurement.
{"material": "amorphous Ti₄₅Zr₂₇Cu₂₂Ni₆", "family": "amorphous metals", "design": {"base": "Ti", "second": "Cu", "second_percent": 22, "third": "Zr", "third_percent": 27, "fourth": "Ni", "fourth_percent": 6}, "nominal_atomic_percent": {"Cu": 22.0, "Ni": 6.0, "Ti": 45.0, "Zr": 27.0}, "method": "One cell of this glass, which learned potentials quenched from the melt and DFT then relaxed. One cell's values scatter about the glass's. So fast a quench leaves more disorder than a real glass has, and the composition may really crystallise or unmix. VASP then calculated the cells in r²SCAN at one k-point, without spin. A cell counts as relaxed if no force is over 0.15 eV/Å. For the moduli, our DFT code relaxed the atoms of this cell further, to a tolerance of 0.01 eV/Å, in r²SCAN at one k-point, at VASP's volume and with spin treated as in VASP. Atoms moved by up to 0.52 Å, so the moduli are of a slightly different structure from the other values'. Our DFT code then relaxed the atoms again under each of six strains, at ±1%. A cell gives no moduli if an atom then moves by over 0.15 Å. One k-point is coarse for a metal, so a finer mesh could move the moduli either way. The moduli are Voigt's averages, an upper bound. Neighbours are counted within the mean of their solid-angle shells, and their means are over the atoms. The mean bond length averages each kind of bond's median. The formation energy is from the elements' crystals and molecules, whose runs had their own cutoff and k-meshes, with no correction.", "check_against_measurements": {"summary": "Against measurements on amorphous metals, this method's mean error, and its root-mean-square error in a change, were: density 3% high and 9% (31 cases); Young's modulus 9% low and 17% (58 cases, and 2 with no value). Over amorphous materials of all sorts, they were 1% high and 2% for 50 bond lengths, and 1% high and 13% for 53 coordination numbers. No formation energy or thermal conductivity was compared. Magnetisations were compared almost only for alloys rich in Fe, Co and Ni. The spins start parallel, so a dilute alloy can keep a moment here and really be no ferromagnet, as Co₄₅Y₅₅ did, with 0.12 T. Moduli for which DFT relaxed the atoms under strain, as here, weren't compared with measurements. In those that were, a learned potential proposed how the atoms shift, which relaxes them less fully, and so gives stiffer values. So this record's method is probably further below measured moduli, on average, than that comparison shows.", "properties": {"density": {"bar": "missed, with an error in a change of 9%, against a bar of 5.5% and 80% for predicting no change", "least_change_taken_as_resolved": "10%"}, "Young's modulus": {"bar": "unchecked", "least_change_taken_as_resolved": "22%"}}}, "atoms_in_the_cell": {"Cu": 22, "Ni": 6, "Ti": 45, "Zr": 27}, "density_g_per_cm3": 6.14, "youngs_modulus_gpa": 66.108, "mean_coordination": 12.08, "mean_bond_length_angstrom": 2.895, "formation_energy_ev_per_atom": 0.003, "bulk_modulus_gpa": 112.398, "shear_modulus_gpa": 23.577, "failures": [], "structure_from_the_learned_potential": {"cubic_cell_side_angstrom": 11.994, "positions_angstrom": {"Cu": [[3.035, 3.05, 1.311], [10.832, 7.231, 3.08], [6.33, 0.553, 7.549], [11.593, 0.79, 7.917], [10.386, 9.96, 11.447], [3.187, 7.088, 9.713], [9.458, 8.219, 7.225], [1.756, 5.229, 10.359], [2.732, 9.008, 4.793], [7.926, 5.447, 9.198], [2.671, 8.152, 11.981], [9.004, 5.6, 3.707], [8.92, 9.957, 9.178], [3.588, 6.34, 4.516], [3.878, 9.987, 1.028], [8.473, 11.398, 11.202], [2.425, 5.19, 2.606], [1.866, 9.488, 2.501], [10.003, 2.581, 7.555], [3.955, 0.421, 8.621], [8.317, 10.499, 1.843], [10.781, 0.734, 10.61]], "Ni": [[0.369, 5.805, 8.4], [1.573, 0.389, 9.613], [4.307, 1.927, 3.224], [6.115, 6.409, 1.139], [1.366, 7.26, 3.533], [10.508, 7.594, 0.338]], "Ti": [[5.343, 8.269, 8.138], [4.27, 10.663, 3.559], [9.743, 11.419, 3.722], [1.201, 2.315, 3.014], [10.594, 6.551, 5.545], [2.085, 1.728, 7.497], [8.012, 8.971, 11.699], [3.758, 7.633, 2.436], [7.306, 7.854, 9.232], [1.286, 6.141, 5.654], [10.119, 5.159, 7.948], [8.086, 6.148, 11.583], [0.785, 6.945, 1.248], [9.361, 3.989, 5.477], [6.705, 3.581, 4.601], [3.041, 0.377, 1.84], [0.448, 11.68, 2.93], [11.224, 5.299, 10.767], [7.395, 9.965, 7.041], [6.867, 10.859, 4.503], [2.492, 0.614, 4.78], [6.274, 3.939, 11.208], [10.81, 9.485, 1.94], [0.76, 7.767, 10.41], [4.555, 2.851, 7.599], [11.994, 4.873, 3.524], [3.668, 0.021, 11.102], [10.33, 5.341, 1.329], [5.251, 1.246, 5.294], [6.326, 8.998, 2.313], [7.923, 1.634, 0.047], [11.635, 0.997, 5.32], [10.544, 2.897, 0.192], [5.983, 1.493, 9.976], [5.248, 1.94, 0.645], [9.041, 3.491, 10.202], [8.701, 8.737, 4.446], [5.059, 5.258, 6.253], [6.404, 6.227, 3.605], [4.859, 4.254, 2.583], [2.51, 4.617, 7.873], [10.337, 0.089, 1.079], [0.873, 4.216, 0.74], [8.503, 7.383, 1.961], [6.053, 11.279, 0.592]], "Zr": [[7.701, 6.338, 6.449], [5.264, 8.209, 11.386], [5.205, 5.389, 9.101], [7.731, 4.115, 1.752], [7.077, 1.084, 2.826], [5.611, 8.404, 5.05], [10.161, 2.405, 3.019], [0.16, 3.643, 6.251], [1.441, 10.888, 6.758], [3.047, 3.574, 5.032], [10.02, 7.638, 9.788], [1.031, 1.324, 0.131], [0.223, 8.185, 7.507], [1.11, 10.352, 0.136], [10.149, 10.686, 6.539], [8.763, 0.633, 8.856], [7.312, 3.364, 7.586], [3.338, 2.897, 10.366], [8.371, 1.155, 5.678], [3.1, 7.659, 7.042], [3.767, 5.569, 0.092], [6.124, 10.596, 9.665], [11.726, 10.502, 9.311], [4.481, 10.657, 6.662], [2.821, 9.791, 9.439], [0.126, 2.947, 9.467], [11.974, 9.241, 4.595]]}}, "structure_relaxed_by_dft": {"cubic_cell_side_angstrom": 11.986, "positions_angstrom": {"Cu": [[3.024, 3.048, 1.371], [10.835, 7.23, 3.126], [6.318, 0.537, 7.485], [11.579, 0.84, 7.812], [10.386, 9.819, 11.454], [3.097, 7.133, 9.685], [9.361, 8.182, 7.236], [1.827, 5.193, 10.279], [2.822, 9.073, 4.71], [7.843, 5.42, 9.181], [2.665, 8.23, 0.012], [9.041, 5.551, 3.718], [8.99, 9.885, 9.157], [3.539, 6.345, 4.569], [3.873, 10.002, 1.094], [8.558, 11.344, 11.187], [2.485, 5.195, 2.612], [1.851, 9.443, 2.481], [9.971, 2.578, 7.571], [3.982, 0.404, 8.607], [8.34, 10.384, 1.812], [10.54, 0.957, 10.708]], "Ni": [[0.424, 5.826, 8.32], [1.682, 0.492, 9.557], [4.302, 1.85, 3.177], [6.141, 6.471, 1.127], [1.409, 7.242, 3.614], [10.559, 7.549, 0.367]], "Ti": [[5.25, 8.348, 8.135], [4.375, 10.774, 3.481], [9.645, 11.268, 3.722], [1.049, 2.28, 2.953], [10.579, 6.551, 5.6], [2.143, 1.705, 7.413], [7.986, 8.906, 11.688], [3.77, 7.58, 2.451], [7.27, 7.812, 9.211], [1.193, 6.111, 5.741], [10.156, 5.095, 7.993], [8.044, 6.154, 11.61], [0.885, 7.006, 1.322], [9.349, 3.941, 5.552], [6.749, 3.57, 4.627], [3.011, 0.428, 1.809], [0.438, 11.593, 3.023], [11.344, 5.301, 10.733], [7.365, 9.983, 7.039], [6.867, 10.802, 4.441], [2.455, 0.628, 4.721], [6.301, 3.908, 11.155], [10.948, 9.456, 1.928], [0.681, 7.866, 10.557], [4.567, 2.856, 7.548], [11.978, 4.884, 3.511], [3.681, 11.921, 11.119], [10.356, 5.401, 1.289], [5.188, 1.245, 5.259], [6.239, 8.929, 2.267], [7.931, 1.615, 11.979], [11.513, 0.96, 5.231], [10.589, 2.936, 0.331], [5.975, 1.511, 9.898], [5.198, 1.894, 0.528], [9.092, 3.612, 10.288], [8.775, 8.637, 4.566], [5.06, 5.253, 6.217], [6.351, 6.201, 3.585], [4.952, 4.122, 2.577], [2.541, 4.572, 7.772], [10.356, 0.087, 1.14], [0.924, 4.274, 0.763], [8.558, 7.453, 2.005], [6.104, 11.225, 0.626]], "Zr": [[7.698, 6.246, 6.394], [5.209, 8.299, 11.358], [5.102, 5.37, 9.09], [7.757, 4.116, 1.724], [7.042, 1.129, 2.806], [5.656, 8.332, 5.104], [10.076, 2.459, 3.078], [0.194, 3.535, 6.12], [1.379, 10.946, 6.792], [3.028, 3.596, 4.914], [9.964, 7.521, 9.774], [1.004, 1.376, 0.051], [0.174, 8.317, 7.628], [1.136, 10.458, 0.153], [10.142, 10.659, 6.553], [8.742, 0.588, 8.809], [7.283, 3.336, 7.612], [3.345, 2.888, 10.356], [8.337, 1.095, 5.66], [3.003, 7.721, 7.01], [3.827, 5.56, 0.126], [6.19, 10.621, 9.645], [11.7, 10.758, 9.45], [4.433, 10.644, 6.576], [2.796, 9.832, 9.433], [0.115, 2.913, 9.414], [0.016, 9.161, 4.688]]}}, "run_times": ["tight r²SCAN relaxation in our DFT code, 6 runs (100 atoms): 56 to 196 s each on 16 vCPUs (AMD EPYC, Intel Xeon).", "r²SCAN relaxations in our DFT code at a strain of each sign, 22 runs (100 atoms): 93 to 318 s each on 16 vCPUs (AMD EPYC, Intel Xeon)."]}